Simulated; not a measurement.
{"formula": "Na3Ca2USe6", "space_group": "C2/m", "property": "electric field gradients and quadrupole couplings", "method": {"name": "r²SCAN+rVV10", "program": "dft", "known_error": "In our tests on 74 crystals, none a known magnet or with a U, 83 quadrupole couplings lay typically 10% from the measured ones, but small ones can be far off, and in four salts with nearly degenerate d orbitals Fe's Mössbauer splittings were mostly 1.6 to 3 times too large."}, "notes": ["The gradients are for atoms at rest. Vzz is the tensor's principal value of largest size. A coupling is the size of eQVzz/h, for the isotope's tabulated quadrupole moment Q (Stone, IAEA, INDC(NDS)-0833, 2021). A site's number counts its element's sites in the structure's order.", "Spin–orbit coupling is left out, which can move the gradients at and beside U. In our tests it moved some heavy elements' by next to nothing, and Bi's in Bi₂Se₃ by over half.", "The gradients are those of the magnetic state, whose order, uneven filling of the orbitals or slight distortion can give a site a gradient or an asymmetry that the structure's symmetry forbids. Where it makes a site's atoms differ, the largest is given. An NQR line leaves out the hyperfine field of that order, which would split it.", "The remaining notes are on the crystal's structure and ground state.", "A partly filled 5f shell has several states in r²SCAN, and a calculation can end in one that is up to 0.1 eV per atom above the lowest, with another gap and another ranking of the magnetic orders.", "The ground state's moments on uranium are the spins alone, without the orbital moments that spin–orbit coupling brings. The real moments on uranium, and their order, may be quite different, or they may vanish.", "r²SCAN puts the filled 5f levels of uranium too high and the empty ones too low, so the real gap may be much wider than r²SCAN's.", "With spin–orbit coupling a gap in r²SCAN+rVV10 is usually too narrow, so it needn't be nearer the real one than the gap without.", "r²SCAN+rVV10 can choose the wrong magnetic order, or give one to a crystal that really has none."], "caution": "Some of these results are doubtful; see the notes after them.", "structure": {"cell": {"a": 7.2, "b": 12.471, "c": 7.23, "beta": 109.48}, "sites": [["Na", "2a", 0, 0, 0], ["Na", "4g", 0, 0.3306, 0], ["Ca", "4h", 0, 0.1665, 0.5], ["U", "2d", 0, 0.5, 0.5], ["Se", "4i", 0.2629, 0, 0.7313], ["Se", "8j", 0.2358, 0.3421, 0.7342]], "relaxed_in": "r²SCAN+rVV10", "starting_structure": "a calculated one from the Alexandria database"}, "values": {"sites": {"Na1": {"Vzz_1e21_V_per_m2": 0.59, "asymmetry": 0.5, "Vzz_axis": "towards a neighbouring Se", "isotope": "23Na", "quadrupole_coupling_size_MHz": 1.49, "highest_NQR_line_MHz": 0.775}, "Na2": {"Vzz_1e21_V_per_m2": -0.31, "asymmetry": 0.07, "Vzz_axis": "towards a neighbouring Se", "isotope": "23Na", "quadrupole_coupling_size_MHz": 0.777, "highest_NQR_line_MHz": 0.389}, "Ca": {"Vzz_1e21_V_per_m2": 0.57, "asymmetry": 0.14, "isotope": "43Ca", "quadrupole_coupling_size_MHz": 0.562, "highest_NQR_line_MHz": 0.12}, "U": {"Vzz_1e21_V_per_m2": null}, "Se1": {"Vzz_1e21_V_per_m2": 2.07, "asymmetry": 0.82}, "Se2": {"Vzz_1e21_V_per_m2": 2.29, "asymmetry": 0.49}}}, "ground_state": {"method": "r²SCAN+rVV10", "program": "dft", "energy_above_hull_meV_per_atom": 0, "magnetic_order": "antiferromagnetic"}, "notes_on_the_results": {"notes": ["In 10²¹ V/m², Vzz comes out as −2.95 (asymmetry 0.92) at U. That isn't given as a value, since the f shell may be partly filled, and this calculation can't be relied on for which of its orbitals are filled.", "Where the asymmetry is near 1, Vzz's sign and axis say little.", "The remaining notes are on the crystal's structure and ground state.", "The ground state's band edges weren't searched for again with spin–orbit coupling, so its gap with that may be too wide."]}, "run_times": {"this_property": ["r²SCAN+rVV10 single point with electric field gradients (24 atoms, 90 k-points, spin-polarised): 68 s on 16 vCPUs (AMD EPYC)."]}}